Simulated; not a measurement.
{"formula": "Sr2Au6Ge3", "space_group": "P-62m", "property": "electric field gradients and quadrupole couplings", "method": {"name": "r²SCAN", "program": "dft", "known_error": "These runs use's own PAW data, which differ from the ground state's."}, "notes": ["The gradients are for atoms at rest. Vzz is the tensor's principal value of largest size. A coupling is the size of eQVzz/h, for the isotope's tabulated quadrupole moment Q (Stone, IAEA, INDC(NDS)-0833, 2021). A site's number counts its element's sites in the structure's order.", "Spin–orbit coupling is left out, which can move the gradients at and beside Au. In our tests it moved some heavy elements' by next to nothing, and Bi's in Bi₂Se₃ by over half."], "caution": "Some of these results are doubtful; see the notes after them.", "values": {"sites": {"Sr": {"Vzz_1e21_V_per_m2": 1.47, "asymmetry": 0.0, "isotope": "87Sr", "quadrupole_coupling_size_MHz": 10.8, "highest_NQR_line_MHz": 1.81}, "Au1": {"Vzz_1e21_V_per_m2": 16.7, "asymmetry": 0.19, "Vzz_axis": "at right angles to c", "isotope": "197Au", "quadrupole_coupling_size_MHz": 221, "highest_NQR_line_MHz": 111}, "Au2": {"Vzz_1e21_V_per_m2": 20.6, "asymmetry": 0.42, "Vzz_axis": "along c", "isotope": "197Au", "quadrupole_coupling_size_MHz": 272, "highest_NQR_line_MHz": 140}, "Ge": {"Vzz_1e21_V_per_m2": 1.48, "asymmetry": 0.47, "isotope": "73Ge", "quadrupole_coupling_size_MHz": 7.01, "highest_NQR_line_MHz": 1.15}}}, "structure": {"cell": {"a": 7.833, "c": 4.512}, "sites": [["Sr", "2c", "1/3", "2/3", 0], ["Au", "3f", 0.2071, 0, 0], ["Au", "3g", 0.6793, 0, 0.5], ["Ge", "3g", 0.3534, 0, 0.5]], "relaxed_in": "r²SCAN", "starting_structure": "a calculated one from the Alexandria database"}, "ground_state": {"method": "r²SCAN", "program": "dft", "energy_above_hull_meV_per_atom": 23, "magnetic_order": "none"}, "notes_on_the_results": {"notes": ["By Löwdin's projections in the DFT code, Au1's d orbitals hold 9.66 electrons, and dxy + dx²−y² − (dxz + dyz)/2 − dz² is −0.08, with z along the axis of Vzz; Au2's d orbitals hold 9.64 electrons, and dxy + dx²−y² − (dxz + dyz)/2 − dz² is −0.08, with z along the axis of Vzz. These counts move charge from anions to cations, so they compare only between sites with like neighbours, and to about 0.03 electron. A positive imbalance makes Vzz more positive, but uneven p orbitals, which aren't counted, often outweigh it.", "The gradient at Au1 and Au2 is less sure than the known error says. Those of linear gold(I) were 11 to 38% too small, and those of square-planar gold(III) up to 1.9 mm/s off, most of all where the measured one is near zero.", "At Sr and Ge, a coarser mesh of k-points may change the gradient by up to a quarter, or by 0.04 × 10²¹ V/m² where it is small."]}, "run_times": {"this_property": ["r²SCAN single point with electric field gradients (11 atoms, 896 k-points): 79 s on 4 vCPUs (Intel Xeon).", "r²SCAN single point with electric field gradients on a coarser k-mesh as a check (11 atoms, 539 k-points): 32 s on 4 vCPUs (Intel Xeon).", "r²SCAN single point (11 atoms, 539 k-points): 51 s on 4 vCPUs (AMD EPYC).", "Together these used 11 vCPU-minutes."]}}